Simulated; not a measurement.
{"capacitor": "A film of tetragonal (P4mm) PbTiO₃ (001), 17 cation planes thick, ending in TiO₂, at the polar bulk's lattice, between Ir(001) electrodes", "model": "It's a periodic stack at 0 K, which starts as one domain with abrupt, coherent interfaces, though the search may move their outermost anions. One slab of the electrode joins the film's top to the next image's bottom, which shorts the capacitor. The cell's area is 15.0 Å², each plane has 1 of the film's cations, and the electrodes are strained onto it. All but three planes at each face of the film move sideways as one, so in its middle the octahedra can't tilt, nor the film polarise in its plane. Each electrode is centred on the fourfold axis of a simple perovskite's cell, and the stack is held to whatever symmetry it has.", "method": "Plane-wave PAW DFT in VASP 6.6.1 at 520 eV, with 6 irreducible k-points, Gaussian smearing of 0.15 eV and no spin. For each face the learned potential PET-MAD proposed structures, from the registries that keep a simple perovskite's fourfold axis, at one orientation of the electrode. The whole stack's atoms and its third cell vector were then relaxed in r²SCAN+rVV10, with PET-MAD proposing the steps. Every other method is a single point on that structure. A barrier is the distance from the Fermi level to the film's band edge, extrapolated to its outermost cations along the straight line of the electrostatic potential at its middle's atoms, whose slope is the field. In a polar (001) fluorite that line is fitted with a tail from each face, which falls to 31% a plane, so its field is the one that the middle would have without the faces' distortions. r²SCAN+rVV10's edges are those of a crystal that repeats the film's middle, on a Γ-centred mesh and without spin–orbit coupling. Each other method's edges are those, moved by its difference from r²SCAN+rVV10 in the bulk. r²SCAN+rVV10, PBEsol, LDA and RPBE, whose gaps are too small, are each self-consistent in the whole stack, as is TASK, whose gap is wider. The values with HSE06's edges keep r²SCAN+rVV10's potential and Fermi level in the stack. HSE06's shift of the bulk's edges is calculated with the PAW file Pb_d, and everything else with Pb_d_GW. The polarisation is the Berry phase of the crystal that repeats the middle, and the displacement field adds the electrons' response to the film's field, by PBEsol's optical permittivity. A layer's offset is null where it lacks a fifth or more of the bulk's anions. A contact is a pair within 1.2 times the sum of its covalent radii, and isn't a bond where anions lie between two metals.", "known_errors": "These ideal interfaces miss our marks against measured ones, which are rough, oxidised and full of defects. Our 52 barriers with HSE06's edges are a mean of 0.6 eV (28%) off, counting three that we couldn't calculate as wholly wrong, and their changes between electrodes 0.47 eV (94%), with 71% of signs right. In GaN the Fermi level always came out too near the valence band, by up to 1.2 eV. In our own tests, HSE06 in the whole stack differed from its edges alone by a mean of 0.15 eV, and by up to 0.7 (25%). An electrode twice as thick moved two stacks' barriers by up to 0.07 eV (3%), and Quantum ESPRESSO matched VASP's PBEsol barriers to a mean of 0.01 eV (under 1%). The barriers' changes on switching also miss our mark. Eight are a mean of 0.7 eV (130%) from measured ones, which is worse than guessing no change. SrRuO₃'s screening length on BaTiO₃ is 2.1 and 3.4 times two measured ones. An electrode twice as thick moved two stacks' changes by 0.05 eV (14 and 10%). Faces of nearly the same energy can have very different barriers, and the search can miss a lower one. Between HfO₂, Hf₀.₅Zr₀.₅O₂ and ZrO₂ on one electrode, beyond the usual shift between those films, 30% of the barriers differed by over 0.25 eV (14% of their mean), and the worst by 2.5 eV, which can reverse the change on switching. So such a difference may come from the face that was found, and not from the film or electrode.", "numerical_checks": "The relaxation took 17 DFT points, and left a largest force of 0.005 eV/Å. A single point with spin kept some moments, but changed the energy by under 0.005 eV a cell, which is too little to tell whether the stack is magnetic. A finer k-mesh moves PBEsol's barriers by up to 0.076 eV (4.5% of its gap), and the voltage across the film from -0.800 to -0.850 V (by 6%).", "doubts": ["Some of these results are doubtful; see the notes after them."], "the_film's_bulk": {"lattice": "stress-free", "atoms_in_its_cell": 5, "that_cell's_r²SCAN+rVV10_edges_A": [3.879, 3.879, 4.179], "angles_deg": [90.0, 90.0, 90.0], "gaps_eV": {"r²SCAN+rVV10": 2.04, "PBEsol": 1.7, "LDA": 1.64, "RPBE": 1.78, "TASK": 2.55, "HSE06": 2.94}, "the_polar_phase's_r²SCAN+rVV10_polarisation_across_the_film_uC_per_cm2": 91.8, "its_PBEsol_optical_permittivity": 6.77}, "the_electrodes": {"crystal": "fcc Ir", "face": "Ir(001)", "r²SCAN+rVV10_bulk_a_b_c_A": [3.847, 3.847, 3.847], "principal_strains_to_fit_the_film_percent": [0.8, 0.8], "atomic_planes": 5, "atoms_in_its_first_plane": {"Ir": 2}}, "on_switching": {"about": "The downward state is the upward one inverted. Each electrode keeps one registry in both polarities, but its bonding can change. The effective screening length is ε₀ times the barrier's change over the displacement field's, and is negative where that bonding outweighs the imperfect screening.", "either_electrode": {"electron_barrier_with_the_polarisation_pointing_away_less_towards_it_eV": {"the_methods_agree_in_sign": "yes", "PBEsol_on_a_finer_k-mesh": 0.85}}}, "polarised_upwards": {"outcome": "It stays polar, with 83% of the bulk's polarisation across its middle.", "between_the_outermost_cation_planes_A": 32.66, "barriers_at_the_bottom_and_top_eV": {"HSE06's edges on r²SCAN+rVV10's line-up": {"for_electrons": [1.06], "for_holes": [1.82]}, "r²SCAN+rVV10": {"for_electrons": [0.54, -0.43], "for_holes": [1.45, 2.42]}, "PBEsol": {"for_electrons": [0.39, -0.41], "for_holes": [1.25, 2.05]}, "LDA": {"for_electrons": [0.36, -0.41], "for_holes": [1.23, 1.99]}, "RPBE": {"for_electrons": [0.43, -0.41], "for_holes": [1.3, 2.13]}, "TASK": {"for_electrons": [0.69, -0.47], "for_holes": [1.8, 2.96]}, "PBEsol_on_a_finer_k-mesh": {"for_electrons": [0.47, -0.38], "for_holes": [1.17, 2.02]}}, "r²SCAN+rVV10_in_the_middle": {"upward_polarisation_of_its_structure_at_no_field_uC_per_cm2": 76.3, "upward_displacement_field_uC_per_cm2": 74.5, "strain_across_the_film_percent": -1.7}, "r²SCAN+rVV10_cation_planes_from_the_bottom": {"height_A": [0.0, 2.17, 4.11, 6.27, 8.21, 10.37, 12.31, 14.48, 16.43, 18.59, 20.53, 22.69, 24.61, 26.75, 28.66, 30.74, 32.66], "cations'_offset_above_their_layer's_anions_A": [0.23, 0.36, 0.28, 0.37, 0.28, 0.37, 0.28, 0.37, 0.28, 0.37, 0.28, 0.36, 0.27, 0.32, 0.24, 0.24, 0.24], "that_offset_in_the_bulk_A": [0.34, 0.47, 0.34, 0.47, 0.34, 0.47, 0.34, 0.47, 0.34, 0.47, 0.34, 0.47, 0.34, 0.47, 0.34, 0.47, 0.34], "states_at_the_Fermi_level_per_eV_and_cation": [0.1, 0.0065, 0.0031, 0.00023, 0.00012, 4e-05, 0.00026, 0.00021, 0.013, 0.0013, 0.14, 0.0035, 0.39, 0.0059, 0.6, 0.033, 0.13], "cations'_mean_Bader_charge_e": [2.2, 1.44, 2.3, 1.43, 2.3, 1.43, 2.3, 1.43, 2.3, 1.43, 2.3, 1.43, 2.29, 1.43, 2.28, 1.43, 2.03]}, "r²SCAN+rVV10_interfaces": {"bottom": {"outermost_cations_to_the_electrode's_first_plane_A": 2.26, "that_plane's_buckling_A": 0.0, "outermost_non-metals'_heights_beyond_those_cations_A": {"O": [0.23, 0.23]}, "contacts_from_the_film_to_the_electrode": [{"pair": "O–Ir", "per_nm2": 13.3, "shortest_and_mean_A": [2.04, 2.04]}, {"pair": "Ti–Ir", "per_nm2": 26.6, "shortest_and_mean_A": [2.98, 2.98]}], "Bader_charge_of_the_electrode's_nearer_half_e_per_nm2": 1.75, "outermost_non-metals'_mean_Bader_charges_e": {"O": -1.11}, "search": "Of 4 structures relaxed on PET-MAD, no other was distinct and low enough to try in DFT."}, "top": {"outermost_cations_to_the_electrode's_first_plane_A": 1.9, "that_plane's_buckling_A": 0.0, "outermost_non-metals'_heights_beyond_those_cations_A": {"O": [-0.24, -0.24]}, "contacts_from_the_film_to_the_electrode": [{"pair": "O–Ir", "per_nm2": 13.3, "shortest_and_mean_A": [2.14, 2.14]}, {"pair": "Ti–Ir", "per_nm2": 26.6, "shortest_and_mean_A": [2.72, 2.72]}], "Bader_charge_of_the_electrode's_nearer_half_e_per_nm2": -0.43, "outermost_non-metals'_mean_Bader_charges_e": {"O": -1.17}, "search": "Of 4 structures relaxed on PET-MAD, no other was distinct and low enough to try in DFT."}}, "r²SCAN+rVV10_structure": {"formula": "Ti9O26Pb8Ir10", "cell_A": [[3.879, 0.0, 0.0], [0.0, 3.879, 0.0], [0.0, 0.0, 44.434]], "atoms_x_y_z_A": "Ir 1.94 1.94 -4.15; Ir 0.00 0.00 -4.10; Ir 1.94 0.00 -2.26; Ir 0.00 1.94 -2.26; O 1.94 0.00 -0.23; O 0.00 1.94 -0.23; Ti 1.94 1.94 0.00; O 1.94 1.94 1.81; Pb 0.00 0.00 2.17; O 1.94 0.00 3.83; O 0.00 1.94 3.83; Ti 1.94 1.94 4.11; O 1.94 1.94 5.90; Pb 0.00 0.00 6.27; O 1.94 0.00 7.92; O 0.00 1.94 7.92; Ti 1.94 1.94 8.21; O 1.94 1.94 10.00; Pb 0.00 0.00 10.37; O 1.94 0.00 12.03; O 0.00 1.94 12.03; Ti 1.94 1.94 12.31; O 1.94 1.94 14.11; Pb 0.00 0.00 14.48; O 1.94 0.00 16.14; O 0.00 1.94 16.14; Ti 1.94 1.94 16.43; O 1.94 1.94 18.22; Pb 0.00 0.00 18.59; O 1.94 0.00 20.25; O 0.00 1.94 20.25; Ti 1.94 1.94 20.53; O 1.94 1.94 22.33; Pb 0.00 0.00 22.69; O 1.94 0.00 24.35; O 0.00 1.94 24.35; Ti 1.94 1.94 24.61; O 1.94 1.94 26.43; Pb 0.00 0.00 26.75; O 1.94 0.00 28.43; O 0.00 1.94 28.43; Ti 1.94 1.94 28.66; O 1.94 1.94 30.50; Pb 0.00 0.00 30.74; O 1.94 0.00 32.42; O 0.00 1.94 32.42; Ti 1.94 1.94 32.66; Ir 1.94 0.00 34.56; Ir 0.00 1.94 34.56; Ir 0.00 0.00 36.44; Ir 1.94 1.94 36.50; Ir 1.94 0.00 38.37; Ir 0.00 1.94 38.37"}}, "notes_on_the_results": {"doubts": ["In this stack, in r²SCAN+rVV10 a band edge at a face is past the Fermi level, so carriers have spilled into the film and fill its middle. "]}, "run_times": ["r²SCAN+rVV10 relaxation of the film's bulk crystal in VASP (5 atoms): 538 s on 32 vCPUs (AMD EPYC).", "r²SCAN+rVV10, PBEsol, LDA, RPBE, TASK band edges of the film's bulk crystal in VASP (5 atoms): 48 s on 32 vCPUs (AMD EPYC).", "r²SCAN+rVV10, HSE06 band edges of the film's bulk crystal in VASP (5 atoms): 689 s on 32 vCPUs (AMD EPYC).", "r²SCAN+rVV10 Berry phases and PBEsol optical permittivity of the film's bulk crystal in VASP (5 atoms): 880 s on 32 vCPUs (AMD EPYC).", "r²SCAN+rVV10 relaxation of an electrode's bulk crystal in VASP (4 atoms): 359 s on 16 vCPUs (AMD EPYC).", "search for an interface's structure with the learned potential PET-MAD, 2 runs (28 atoms): 31 to 35 s each on 8 vCPUs (AMD EPYC).", "first relaxation of a capacitor with the learned potential PET-MAD (53 atoms): 18 s on 8 vCPUs (AMD EPYC).", "r²SCAN+rVV10 relaxation of a capacitor in VASP, with steps from PET-MAD, 3 runs (53 atoms): 1,097 to 1,377 s each on 32 vCPUs (AMD EPYC, Intel Xeon).", "r²SCAN+rVV10 single point of a capacitor in VASP, with Bader charges by critic2, 3 runs (53 atoms): 237 to 311 s each on 32 vCPUs (AMD EPYC).", "PBEsol, LDA, RPBE single points of a capacitor in VASP (53 atoms): 882 s on 32 vCPUs (AMD EPYC).", "PBEsol single point of a capacitor in VASP (53 atoms): 279 s on 32 vCPUs (AMD EPYC).", "r²SCAN+rVV10 single point of a capacitor with spin in VASP (53 atoms): 1,009 s on 32 vCPUs (AMD EPYC).", "TASK single point of a capacitor in VASP (53 atoms): 278 s on 32 vCPUs (AMD EPYC).", "r²SCAN+rVV10 band edges and Berry phase of a crystal that repeats the film's middle in VASP (5 atoms): 157 s on 32 vCPUs (AMD EPYC)."]}